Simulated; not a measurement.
{"material": "A free film of non-polar orthorhombic (Pbcn) Hf0.5Zr0.5O2 with (001) faces, 6 layers of cations thick, at its crystal's own lattice, with 2 × (H2O taken up) on each face of the cell", "series": ["A free film of Hf0.5Zr0.5O2 with faces that come from the fluorite cube's {100}, 6 layers of cations thick, at its crystal's own lattice, with 2 × (H2O taken up) on each face of the cell. What changes is the phase and its face.", "A free film of non-polar orthorhombic (Pbcn) Hf0.5Zr0.5O2 with (001) faces, 6 layers of cations thick, at its crystal's own lattice, with both faces ended alike. What changes is the ending.", "A free film of a compound in the phase non-polar orthorhombic (Pbcn) with (001) faces, 6 layers of cations thick, at its crystal's own lattice, with 2 × (H2O taken up) on each face of the cell. What changes is the compound.", "A free film of non-polar orthorhombic (Pbcn) Hf0.5Zr0.5O2 with (001) faces, 6 layers of cations thick, at its crystal's own lattice, with n × (H2O taken up) on each face of the cell. What changes is the number n."], "method": "Plane-wave PAW DFT in VASP 6.6.1, with static nuclei and a 600 eV cutoff, on a neutral periodic film of Hf6Zr6O28H8 with 14 Å of vacuum and a dipole correction. It was cut from the crystal's r²SCAN+rVV10 structure (indexed on a cell of 4.951, 5.693 and 5.207 Å at 90.0°, 90.7° and 90.0°), with a face of 4.951 × 5.693 Å at 90.0°. Hf and Zr fill alternate planes, which cross the film. Energies are on a 2×2 k-mesh that is shifted off Γ. Levels are on a 2×2 one with Γ, which can miss a band's edge, and so are HSE06's energies, as differences from r²SCAN+rVV10's. One-shot HSE06 is HSE06's energy and levels on r²SCAN+rVV10's orbitals, without self-consistency. There is no vibrational energy, substrate or electrode. The learned potential PET-MAD, with an electrostatic term of ours, relaxed 543 arrangements of a face on 1 cut of the crystal, with the inside held, and then 48 whole films. It also relaxed 2 starts made from the forms that like films take at another thickness or strain, in a smaller cell or in a like compound, or from its own with Hf and Zr exchanged. With steps from PET-MAD, r²SCAN+rVV10 relaxed 3 structures, and this is the lowest that keeps the phase. The others ended +0.09 and +0.11 eV from it. No larger cell was searched, and no other phase unless this film or a like one fell into it. Every atom was free, with no symmetry. The other functionals' values are single points on that structure and on its crystal's. By our own marks, a film keeps its phase if at most a twentieth of its middle layers' bonds break, as few are new, and as vectors they lie within 0.35 Å of the crystal's on average. A bond that moves by over 1.2 Å counts as broken.", "known_errors": ["r²SCAN+rVV10's adsorption energies of water, with no vibrations, against 10 heats measured on oxides' powders: 39% off on average (our mark is 25%), and 10 are too large in size; the changes between them are 59% off (mark 50%), and 26 of 33 go the right way. This missed our marks.", "r²SCAN+rVV10's adsorption energies of water and ammonia, with no vibrations, against 6 from thermal desorption off single faces of TiO2 and MgO: 24% off on average (our mark is 25%), and 5 are too large in size; the changes between them are 40% off (mark 50%), and 6 of 6 go the right way. This met our marks.", "r²SCAN+rVV10's surface energies with water, against 7 measured on powders: 62% off on average (our mark is 25%), and 0 are too large in size; the changes between them are 92% off (mark 50%), and 13 of 17 go the right way. This missed our marks.", "The crystals' ionisation energies in HSE06, one-shot or self-consistent, against 9 from photoemission on oxides and GaN: 7% off on average (our mark is 10%), and 3 are too large in size; the changes between them are 71% off (mark 50%), and 24 of 27 go the right way. This missed our marks.", "A search with twice the effort, from another seed, found a lower form, by over 0.02 J/m², in 3 of 34 films with an ending or moved ions that keep their phase. The largest gain was 0.09 J/m², or 8% of their mean surface energy.", "The records give the forms so found, but a film with no such start may have missed as much.", "With hydrogen on the faces, the levels depend on which of several nearly tied arrangements is lowest. In 33 of our first 94 watered films with several forms, those within 0.1 eV of each other differed by over 0.5 eV in the vacuum's step, and by up to 1.9 eV, or 30% of an ionisation energy.", "In PBEsol, Quantum ESPRESSO's energies for each area differ from VASP's by 1.1% on average, in 82 of our bare films.", "On average over the 306 of our bare Hf0.5Zr0.5O2 films that had both, one-shot HSE06 differs from self-consistent HSE06 by 0.2% in the energy for each area, +0.05 eV (+0.6%) in the ionisation energy and +0.13 eV (+2.4%) in the gap."], "thickness_at_the_crystal's_density_nm": 1.56, "r²SCAN+rVV10_phase": "Of the 36 bonds that its middle has as cut, it has broken 0, and it has made 0 new. As vectors they lie 0.01 Å from the crystal's. The coordination there is 5.8. So it keeps its phase.", "energies": {"about": "The film's energy over that of its crystal and the gases, for the area of its two faces, so it's their mean. The cell takes up 4 H2O, as free molecules at 0 K.", "surface_energy_J_per_m2": {"r²SCAN+rVV10": -0.211, "r²SCAN": -0.244, "PBEsol": -0.308, "LDA": -0.595, "one-shot HSE06": -0.136, "HSE06": -0.142}, "the_compound's_usual_phase": "monoclinic (P2₁/c)", "the_film's_energy_over_that_phase's_crystal_and_the_gases_meV_per_cation": {"r²SCAN+rVV10": 70.0, "r²SCAN": 36.0, "PBEsol": 56.4, "LDA": 19.7, "one-shot HSE06": 42.6, "HSE06": 42.8}, "its_own_crystal's_part_of_that_meV_per_cation": {"r²SCAN+rVV10": 131.8, "r²SCAN": 107.5, "PBEsol": 146.6, "LDA": 194.3, "one-shot HSE06": 82.6, "HSE06": 84.5}, "coverage": "7.10 × (H2O taken up) per nm²", "energy_of_the_change_from_the_bare_film_eV": {"for": "each (H2O taken up)", "r²SCAN+rVV10": -1.888, "r²SCAN": -1.725, "PBEsol": -1.674, "LDA": -2.109, "one-shot HSE06": -1.514, "HSE06": -1.516, "methods_agree_on_the_sign": "yes"}}, "r²SCAN+rVV10_stress": {"about": "The film's stress beyond its crystal's, as the mean of its two faces. It's positive where a face would shrink, and x is along the cell's first axis.", "surface_stress_N_per_m": {"xx": 0.02, "yy": 0.2, "xy": 0.02}}, "levels_eV": {"the_top's_vacuum_over_the_bottom's": {"r²SCAN+rVV10": 0.01, "r²SCAN": 0.01, "PBEsol": 0.01, "LDA": 0.01, "HSE06": 0.01}, "about_the_edges": "Against the vacuum beside each face. The film's own edges are its last filled and first empty levels, wherever in the film they lie. The crystal's edges are those of the bulk, placed by the mean potential at the middle layers' cations, so they leave out surface states and confinement.", "the_film's_own_edges": {"r²SCAN+rVV10": {"top": {"ionisation_energy": 7.0, "electron_affinity": 2.03}, "bottom": {"ionisation_energy": 6.98, "electron_affinity": 2.02}, "gap": 4.97}, "one-shot HSE06": {"top": {"ionisation_energy": 7.76, "electron_affinity": 1.55}, "bottom": {"ionisation_energy": 7.75, "electron_affinity": 1.54}, "gap": 6.21}, "HSE06": {"top": {"ionisation_energy": 7.79, "electron_affinity": 1.68}, "bottom": {"ionisation_energy": 7.78, "electron_affinity": 1.67}, "gap": 6.11}}, "the_crystal's_edges": {"r²SCAN+rVV10": {"top": {"ionisation_energy": 7.03, "electron_affinity": 1.94}, "bottom": {"ionisation_energy": 7.02, "electron_affinity": 1.93}, "gap": 5.09}, "one-shot HSE06": {"top": {"ionisation_energy": 7.78, "electron_affinity": 1.47}, "bottom": {"ionisation_energy": 7.77, "electron_affinity": 1.46}, "gap": 6.31}, "HSE06": {"top": {"ionisation_energy": 7.82, "electron_affinity": 1.6}, "bottom": {"ionisation_energy": 7.8, "electron_affinity": 1.59}, "gap": 6.22}}, "change_in_the_crystal's_ionisation_energy_from_the_bare_film_as_the_faces'_mean": {"r²SCAN+rVV10": -0.48, "one-shot HSE06": -0.48, "HSE06": -0.44, "methods_agree_on_the_sign": "yes"}}, "r²SCAN+rVV10_structure": {"about": "Coordinations are Hoppe's effective ones, with their weighted bond lengths. An anion's charge is Bader's, with its hydrogens'. A face's anions are those down to 1.2 Å under its outer layer of cations.", "space_group_within_0.05_A": "P-1", "its_cut_leaves_two_like_faces": true, "the_crystal": {"coordination": 5.8, "bond_A": 2.089, "bader_charge_e": 2.68, "anions": ["8 O on 3 cations at 2.10 Å, -1.34 e"]}, "layers_of_cations_from_the_top": {"coordination": [5.8, 5.8, 5.8, 5.8, 5.8, 5.8], "bond_A": [2.09, 2.091, 2.089, 2.089, 2.091, 2.09], "bader_charge_e": [2.69, 2.68, 2.68, 2.68, 2.68, 2.69]}, "spacings_between_them_A": [2.608, 2.602, 2.606, 2.602, 2.609], "their_changes_from_the_crystal's_percent": [0.2, -0.1, 0.1, -0.1, 0.2], "each_face's_anions_and_any_foreign_ones_inside": {"top": ["2 O on 3 cations at 2.09 Å, -1.33 e", "2 OH on 1 cation at 2.05 Å, -0.68 e", "2 OH on 2 cations at 2.13 Å, -0.69 e"], "bottom": ["2 O on 3 cations at 2.09 Å, -1.33 e", "2 OH on 1 cation at 2.05 Å, -0.68 e", "2 OH on 2 cations at 2.13 Å, -0.69 e"]}, "cell_A": [[4.951, 0.0, 0.0], [0.0, 5.693, 0.0], [0.0, 0.0, 31.3]], "fractional_positions": {"H": "0.6406 0.9900 0.7769; 0.6906 0.4945 0.7765; 0.9718 0.2212 0.7496; 0.3526 0.7193 0.7489; 0.5115 0.2809 0.2511; 0.8918 0.7791 0.2504; 0.1733 0.5055 0.2234; 0.2234 0.0100 0.2231", "O": "0.6758 0.3526 0.7598; 0.6478 0.8543 0.7584; 0.1132 0.1204 0.7361; 0.2095 0.6204 0.7354; 0.6513 0.5975 0.6785; 0.6867 0.0965 0.6772; 0.1450 0.9009 0.6548; 0.1938 0.3994 0.6539; 0.6525 0.3987 0.5958; 0.6987 0.8995 0.5948; 0.1521 0.1020 0.5714; 0.1999 0.6034 0.5706; 0.6589 0.6021 0.5126; 0.7056 0.1012 0.5117; 0.1587 0.8995 0.4883; 0.2055 0.3985 0.4875; 0.6646 0.3974 0.4294; 0.7120 0.8988 0.4286; 0.1654 0.1011 0.4052; 0.2116 0.6020 0.4042; 0.6700 0.6014 0.3461; 0.7191 0.0999 0.3452; 0.1772 0.9039 0.3228; 0.2126 0.4030 0.3215; 0.6544 0.3800 0.2646; 0.7506 0.8800 0.2639; 0.2165 0.1454 0.2416; 0.1879 0.6472 0.2402", "Hf": "0.9083 0.8202 0.7081; 0.9247 0.1843 0.6247; 0.9280 0.8174 0.5416; 0.9363 0.1833 0.4584; 0.9392 0.8163 0.3754; 0.9556 0.1802 0.2919", "Zr": "0.4240 0.3138 0.7080; 0.4205 0.6892 0.6248; 0.4305 0.3129 0.5417; 0.4339 0.6878 0.4584; 0.4435 0.3115 0.3752; 0.4394 0.6866 0.2919"}}, "run_times": ["a crystal's r²SCAN+rVV10 relaxation in VASP, with steps from PET-MAD, 2 runs (12 atoms): 255 to 441 s each on 16 vCPUs (AMD EPYC).", "a search of the faces with the learned potential PET-MAD, 5 runs (36 to 48 atoms): 109 to 300 s each on 16 vCPUs (AMD EPYC, Intel Xeon).", "a film's r²SCAN+rVV10 relaxation in VASP, with steps from PET-MAD, 4 runs (36 to 48 atoms): 571 to 1,031 s each on 16 vCPUs (AMD EPYC).", "relaxations with the learned potential PET-MAD, 4 runs (36 to 48 atoms): 21 to 54 s each on 8 vCPUs (AMD EPYC, Intel Xeon).", "a film's single points in VASP, in r²SCAN+rVV10, r²SCAN, PBEsol and the LDA, with Bader's charges by critic2, 2 runs (36 to 48 atoms): 783 to 1,364 s each on 16 vCPUs (AMD EPYC).", "a film's one-shot HSE06 single point in VASP, after one in r²SCAN+rVV10, 2 runs (36 to 48 atoms): 295 to 637 s each on 16 vCPUs (AMD EPYC).", "a film's HSE06 single point in VASP, after one in r²SCAN+rVV10, 2 runs (36 to 48 atoms): 2,140 to 3,089 s each on 32 vCPUs (AMD EPYC).", "a crystal's single points in VASP, in r²SCAN+rVV10, r²SCAN, PBEsol and the LDA, with Bader's charges by critic2 (12 atoms): 205 s on 8 vCPUs (AMD EPYC).", "a crystal's one-shot HSE06 single point in VASP, after one in r²SCAN+rVV10, 3 runs (12 atoms): 136 to 210 s each on 8 vCPUs (AMD EPYC).", "a crystal's HSE06 single point in VASP, after one in r²SCAN+rVV10 (12 atoms): 806 s on 16 vCPUs (AMD EPYC).", "a crystal's single points in VASP, in r²SCAN+rVV10, r²SCAN, PBEsol and the LDA, with Bader's charges by critic2, 2 runs (12 atoms): 227 to 322 s each on 16 vCPUs (AMD EPYC).", "a crystal's HSE06 single point in VASP, after one in r²SCAN+rVV10, 2 runs (12 atoms): 929 to 1,137 s each on 32 vCPUs (AMD EPYC).", "a molecule's r²SCAN+rVV10 relaxation in VASP, and its single points in the other functionals (3 atoms): 457 s on 16 vCPUs (AMD EPYC)."]}